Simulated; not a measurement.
{"formula": "Cr2Ni9Sn", "space_group": "P4/mmm", "property": "magnetic ground state among collinear orders", "method": {"name": "r²SCAN", "program": "dft", "known_error": "On metals of V to Ni other than oxides and halides in our tests, it told rightly whether a magnet has a net moment or is an antiferromagnet in 82 of 96, made strong magnets' net moments 14% too large on average, and gave moments to 13 of 22 that have no magnetic order. Its competing phases and elements may have used any of our builds. Put on one zero, their energies agreed within 0.13 meV per atom in nine of ten, but about one magnetic run in fifty ended in another state."}, "notes": ["The moments are spins alone, and a site's is that within a sphere whose radius is about 0.4 of its atom's shortest bond.", "A label such as Ni1 counts that element's sites, in the structure's order.", "The values with spin–orbit coupling rest on a further run, with no atom moved and the spins started along c. All the others leave it out.", "The polarisation is averaged over about 0.1 eV.", "Moments that are too large can reverse the polarisation's sign, as they do in iron.", "r²SCAN puts the magnetic metals Cr, Fe and Co too low in energy beside many of their compounds, so one that has been made can seem unstable, most of all where that element is among its competing phases.", "In our tests r²SCAN made most magnetic metals' net moments too large, a few by over half. A weak moment can be several times too large, and even a large one may not be real."], "caution": "Some of these results are doubtful; see the notes after them.", "structure": {"cell": {"a": 3.589, "c": 10.715}, "sites": [["Cr", "2g", 0, 0, 0.3387], ["Ni", "1c", 0.5, 0.5, 0], ["Ni", "2e", 0, 0.5, 0.5], ["Ni", "2h", 0.5, 0.5, 0.3385], ["Ni", "4i", 0, 0.5, 0.1782], ["Sn", "1a", 0, 0, 0]], "relaxed_in": "r²SCAN", "starting_structure": "a calculated one from the Alexandria database"}, "values": {"magnetic_order": "ferromagnetic", "kind_of_order_is_decided_in_this_method": true, "net_moment_μB_per_formula_unit": 4.26, "magnetisation_T": 0.36, "site_moments_μB": {"Cr": 2.53, "Ni1": 0.06, "Ni2": -0.19, "Ni3": -0.24, "Ni4": -0.1}, "spin_polarisation_at_fermi_level_percent": 80, "with_spin_orbit": {"sizes_of_spin_moments_μB": {"Cr": 2.52, "Ni": {"from": 0.07, "to": 0.23}}, "net_spin_moment_μB_per_formula_unit": 4.3}, "without_it_on_the_same_k_points": {"sizes_of_spin_moments_μB": {"Cr": 2.52, "Ni": {"from": 0.07, "to": 0.23}}, "net_spin_moment_μB_per_formula_unit": 4.27}, "list_of_orders": [{"order": "parallel spins", "energy_meV_per_magnetic_atom": 0}, {"order": "spins opposed in none of the Cr–Cr pairs at 3.46 Å, none at 3.59 Å and all at 7.26 Å", "energy_meV_per_magnetic_atom": 13.2}, {"order": "spins opposed in all of the Cr–Cr pairs at 3.46 Å, all at 3.59 Å and none at 7.26 Å", "energy_meV_per_magnetic_atom": 22}, {"order": "spins opposed in all of the Cr–Cr pairs at 3.46 Å, all at 3.59 Å and all at 7.26 Å", "energy_meV_per_magnetic_atom": 24}]}, "ground_state": {"method": "r²SCAN", "program": "dft", "energy_above_hull_meV_per_atom": 30}, "notes_on_the_results": {"notes": ["By their coarse meshes of k-points, the list's energies can be several meV off.", "This is the lowest state found from 14 collinear starts. The list's distances and energies, per Cr, are from rougher runs with fewer k-points, on the structure relaxed from parallel spins. With the two compared states relaxed and with the full k-points, the best other state lies 12.5 meV per Cr higher. The list leaves out further states, from +49 up."]}}